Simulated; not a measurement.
{"material": "monolayer α-In₂Se₃ (tetrahedral In down) on Al(111)", "family": "contacts to monolayer semiconductors", "design": {"channel": "tetra-down-In2Se3", "contact": "Al", "face": null}, "system": "monolayer α-In₂Se₃ (tetrahedral In down) on Al(111)", "channel": "α-In₂Se₃ (tetrahedral In down)", "contact": "Al", "contact_structure": "fcc", "contact_face": "(111)", "method": "One unstrained sheet on a slab of the contact, relaxed in r²SCAN+rVV10 by our DFT code, with 0.1 eV of Gaussian smearing, from a structure that the learned potential PET-MAD had chosen and relaxed. The free sheet's HSE06 band edges, with spin–orbit shifts from r²SCAN in VASP, are placed by the electrostatic potential at the sheet's innermost atoms. The values are the cells' weighted mean.", "check_against_measurements": {"summary": "Against published spectra of 18 monolayers on clean conductors (such as those of Bruix et al.), hole barriers were 0.20 eV off (root mean square, and 0.64 at worst), and the change from one channel to another 0.13 eV off, while three monolayer transistors' electron barriers (Xing et al. and Liu et al.) were 0.16 to 0.63 eV under the calculated ones. The change from one contact to another is much less sure: in those spectra it was 0.23 eV off, no better than predicting no change (0.20), and in devices, mostly of thicker flakes that were calculated as one sheet, it was 0.34 eV off against 0.42, a gain that rests on one laboratory's series, with only 5 of 14 large calculated changes measured at half their size or more. One more measured contact gave no result, as its relaxation didn't settle. A later comparison, with one spectrum each of MoSSe, WSSe, PtTe₂, phosphorene, arsenene and PbI₂ (such as that of Sakano et al.), was worse: their hole barriers were 0.38 eV off (0.73 for phosphorene), and a change of channel 0.41 eV, against 0.73 for predicting none. Beyond those, only the dichalcogenides of Mo and W, PtSe₂, InSe and GaSe were compared. The other properties, the metallic compounds and most of the other contacts weren't.", "properties": {"electron barrier": {"bar": "missed, with an error of 0.23 eV in a change of contact in spectra, against 0.20 for predicting no change, though it met the bar in devices and, over all the spectra, for a change of channel", "least_change_taken_as_resolved": "0.45 eV"}, "hole barrier": {"bar": "missed, with an error of 0.23 eV in a change of contact in spectra, against 0.20 for predicting no change, though it met the bar in devices and, over all the spectra, for a change of channel", "least_change_taken_as_resolved": "0.45 eV"}}, "failed": {"a barrier's change between two contacts, against spectra": "an error in a change of 0.23 eV, against a bar of 0.40 and 0.20 for predicting no change, though it beat that against devices"}}, "limits": "This is an ideal, clean and static contact to an undoped sheet, unlike a metal that is evaporated straight onto one. The free sheet's edges are moved rigidly, which leaves out the contact's screening of the gap and the mixing of their states. Barriers read from transistors can be far lower. Only pure Fe, Co and Ni have spin, and no charge density wave is looked for, though a contact's free top layer can relax into one. The sheet can shift one thin slab's work function by up to about 0.3 eV.", "notes": ["its edges are moved with the potential at its middle, so once carriers enter a band that lies on one side, the barriers can be off by about 0.3 eV"], "definitions": "The electron barrier is the sheet's conduction edge less the Fermi level, and the hole barrier the Fermi level less its valence edge. The spacing is between the two facing planes of atoms. The work of separation parts the two without letting either relax.", "free_sheet": {"structure": "α", "lattice_A": [4.028, 4.028], "ionisation_energy_eV": 5.498, "electron_affinity_eV": 3.96}, "values": {"electron_barrier_eV": 0.211, "hole_barrier_eV": 1.326, "work_function_of_slab_underside_eV": 4.147, "vacuum_level_change_on_adding_sheet_eV": 1.392, "rigid_work_of_separation_J_per_m2": 0.329, "spacing_between_outer_planes_A": 3.33}, "cells": [{"contact_thickness": "4 planes", "contact_strains": [-0.0171, -0.0171], "area_A2": 126.45, "weight": 0.5, "values": {"electron_barrier_eV": 0.206, "hole_barrier_eV": 1.332, "work_function_of_slab_underside_eV": 4.1, "vacuum_level_change_on_adding_sheet_eV": 1.432, "rigid_work_of_separation_J_per_m2": 0.338, "spacing_between_outer_planes_A": 3.292}, "largest_force_eV_per_A": 0.025, "structure_from_learned_potential": {"cell_A": [[12.083, 0.0, 0.0], [-6.042, 10.465, 0.0], [0.0, 0.0, 30.92]], "symbols": ["Se", "In", "Se", "In", "Se", "Se", "In", "Se", "In", "Se", "Se", "In", "Se", "In", "Se", "Se", "In", "Se", "In", "Se", "Se", "In", "Se", "In", "Se", "Se", "In", "Se", "In", "Se", "Se", "In", "Se", "In", "Se", "Se", "In", "Se", "In", "Se", "Se", "In", "Se", "In", "Se", "Al", "Al", "Al", "Al", "Al", "Al", "Al", "Al", "Al", "Al", "Al", "Al", "Al", "Al", "Al", "Al", "Al", "Al", "Al", "Al", "Al", "Al", "Al", "Al", "Al", "Al", "Al", "Al", "Al", "Al", "Al", "Al", "Al", "Al", "Al", "Al", "Al", "Al", "Al", "Al", "Al", "Al", "Al", "Al", "Al", "Al", "Al", "Al", "Al", "Al", "Al", "Al", "Al", "Al", "Al", "Al", "Al", "Al", "Al", "Al", "Al", "Al", "Al", "Al", "Al", "Al", "Al", "Al", "Al", "Al", "Al", "Al", "Al", "Al", "Al", "Al"], "positions_A": [[0.948, 9.819, 17.074], [0.881, 12.176, 18.343], [0.915, 12.134, 20.856], [2.936, 10.952, 22.599], [0.9, 9.802, 23.866], [-1.183, 13.313, 17.066], [-1.127, 15.617, 18.418], [-1.102, 15.614, 20.922], [0.905, 14.438, 22.609], [-1.109, 13.259, 23.886], [-3.115, 16.779, 17.098], [-3.092, 19.098, 18.398], [-3.107, 19.096, 20.904], [-1.1, 17.931, 22.638], [-3.125, 16.776, 23.92], [4.952, 9.807, 17.1], [4.9, 12.121, 18.415], [4.938, 12.126, 20.922], [6.958, 10.952, 22.614], [4.943, 9.797, 23.92], [2.928, 13.322, 17.078], [2.925, 15.616, 18.41], [2.932, 15.611, 20.918], [4.935, 14.441, 22.637], [2.913, 13.271, 23.911], [0.898, 16.74, 17.107], [0.877, 19.055, 18.411], [0.906, 19.095, 20.916], [2.92, 17.922, 22.602], [0.916, 16.759, 23.92], [8.932, 9.731, 17.069], [8.906, 12.085, 18.361], [8.957, 12.122, 20.872], [10.979, 10.956, 22.538], [8.988, 9.79, 23.88], [6.897, 13.272, 17.095], [6.976, 15.584, 18.412], [6.958, 15.603, 20.919], [8.964, 14.453, 22.619], [6.958, 13.275, 23.916], [4.971, 16.71, 17.079], [4.954, 19.06, 18.333], [4.943, 19.09, 20.847], [6.954, 17.931, 22.591], [4.943, 16.779, 23.906], [-3.495, 9.368, 14.263], [-3.184, 6.622, 14.004], [-0.961, 8.276, 13.98], [1.268, 9.912, 14.302], [-0.638, 5.51, 14.158], [1.569, 7.172, 14.019], [3.804, 8.806, 14.029], [-0.322, 2.758, 14.078], [1.918, 4.41, 14.006], [4.145, 6.058, 14.068], [6.357, 7.723, 14.029], [0.02, 0.011, 14.058], [2.245, 1.653, 13.996], [4.455, 3.303, 14.238], [6.679, 4.936, 14.05], [4.778, 0.548, 13.988], [6.995, 2.186, 13.984], [9.222, 3.857, 14.105], [9.534, 1.084, 14.01], [1.59, 0.184, 11.698], [-4.134, 7.894, 11.698], [-1.908, 9.547, 11.698], [6.36, 0.734, 11.698], [-1.59, 6.793, 11.698], [0.636, 8.445, 11.698], [2.862, 10.097, 11.698], [-1.272, 4.039, 11.698], [0.954, 5.691, 11.698], [3.18, 7.344, 11.698], [5.406, 8.996, 11.698], [11.13, 1.285, 11.698], [1.272, 2.937, 11.698], [3.498, 4.59, 11.698], [5.724, 6.242, 11.698], [3.816, 1.836, 11.698], [6.042, 3.488, 11.698], [8.268, 5.14, 11.698], [8.586, 2.387, 11.698], [0.636, 1.469, 9.355], [-5.088, 9.18, 9.355], [3.18, 0.367, 9.355], [5.406, 2.019, 9.355], [-2.544, 8.078, 9.355], [-0.318, 9.73, 9.355], [7.95, 0.918, 9.355], [-2.226, 5.324, 9.355], [0.0, 6.976, 9.355], [2.226, 8.629, 9.355], [4.452, 10.281, 9.355], [10.176, 2.57, 9.355], [0.318, 4.223, 9.355], [2.544, 5.875, 9.355], [4.77, 7.527, 9.355], [2.862, 3.121, 9.355], [5.088, 4.773, 9.355], [7.314, 6.426, 9.355], [7.632, 3.672, 9.355], [-0.318, 2.754, 7.0], [0.0, 0.0, 7.0], [2.226, 1.652, 7.0], [4.452, 3.305, 7.0], [-3.498, 9.363, 7.0], [4.77, 0.551, 7.0], [6.996, 2.203, 7.0], [-3.18, 6.609, 7.0], [-0.954, 8.262, 7.0], [1.272, 9.914, 7.0], [9.54, 1.102, 7.0], [9.222, 3.855, 7.0], [-0.636, 5.508, 7.0], [1.59, 7.16, 7.0], [3.816, 8.812, 7.0], [1.908, 4.406, 7.0], [4.134, 6.058, 7.0], [6.36, 7.711, 7.0], [6.678, 4.957, 7.0]]}, "structure_after_dft": {"cell_A": [[12.083, 0.0, 0.0], [-6.042, 10.465, 0.0], [0.0, 0.0, 30.92]], "symbols": ["Se", "In", "Se", "In", "Se", "Se", "In", "Se", "In", "Se", "Se", "In", "Se", "In", "Se", "Se", "In", "Se", "In", "Se", "Se", "In", "Se", "In", "Se", "Se", "In", "Se", "In", "Se", "Se", "In", "Se", "In", "Se", "Se", "In", "Se", "In", "Se", "Se", "In", "Se", "In", "Se", "Al", "Al", "Al", "Al", "Al", "Al", "Al", "Al", "Al", "Al", "Al", "Al", "Al", "Al", "Al", "Al", "Al", "Al", "Al", "Al", "Al", "Al", "Al", "Al", "Al", "Al", "Al", "Al", "Al", "Al", "Al", "Al", "Al", "Al", "Al", "Al", "Al", "Al", "Al", "Al", "Al", "Al", "Al", "Al", "Al", "Al", "Al", "Al", "Al", "Al", "Al", "Al", "Al", "Al", "Al", "Al", "Al", "Al", "Al", "Al", "Al", "Al", "Al", "Al", "Al", "Al", "Al", "Al", "Al", "Al", "Al", "Al", "Al", "Al", "Al", "Al"], "positions_A": [[0.92, 9.796, 17.222], [0.903, 12.119, 18.502], [0.906, 12.119, 21.016], [2.92, 10.95, 22.71], [0.9, 9.792, 24.014], [-1.124, 13.29, 17.248], [-1.111, 15.609, 18.533], [-1.109, 15.605, 21.044], [0.903, 14.441, 22.72], [-1.109, 13.269, 24.023], [-3.119, 16.77, 17.258], [-3.118, 19.099, 18.517], [-3.119, 19.092, 21.03], [-1.108, 17.928, 22.73], [-3.127, 16.77, 24.034], [4.944, 9.794, 17.255], [4.931, 12.116, 18.528], [4.934, 12.117, 21.04], [6.949, 10.95, 22.719], [4.932, 9.791, 24.032], [2.925, 13.285, 17.251], [2.919, 15.604, 18.527], [2.92, 15.603, 21.039], [4.932, 14.44, 22.728], [2.915, 13.273, 24.029], [0.903, 16.759, 17.257], [0.908, 19.086, 18.525], [0.904, 19.09, 21.038], [2.916, 17.927, 22.712], [0.908, 16.765, 24.036], [8.956, 9.777, 17.235], [8.954, 12.104, 18.511], [8.957, 12.116, 21.024], [10.975, 10.952, 22.689], [8.97, 9.789, 24.019], [6.94, 13.278, 17.256], [6.956, 15.6, 18.528], [6.949, 15.601, 21.04], [8.961, 14.444, 22.725], [6.949, 13.275, 24.034], [4.942, 16.748, 17.25], [4.945, 19.089, 18.493], [4.935, 19.089, 21.008], [6.947, 17.93, 22.707], [4.934, 16.772, 24.026], [-3.501, 9.36, 13.99], [-3.179, 6.612, 13.94], [-0.956, 8.266, 13.933], [1.276, 9.916, 14.002], [-0.631, 5.505, 13.985], [1.584, 7.162, 13.946], [3.811, 8.806, 13.947], [-0.327, 2.755, 13.958], [1.91, 4.408, 13.942], [4.143, 6.055, 13.955], [6.357, 7.717, 13.948], [0.007, 0.007, 13.958], [2.231, 1.653, 13.938], [4.448, 3.308, 14.0], [6.677, 4.948, 13.955], [4.771, 0.552, 13.936], [6.996, 2.202, 13.934], [9.223, 3.866, 13.961], [9.54, 1.098, 13.943], [1.59, 0.184, 11.61], [-4.134, 7.894, 11.61], [-1.908, 9.547, 11.61], [6.36, 0.734, 11.61], [-1.59, 6.793, 11.61], [0.636, 8.445, 11.61], [2.862, 10.097, 11.61], [-1.272, 4.039, 11.61], [0.954, 5.691, 11.61], [3.18, 7.344, 11.61], [5.406, 8.996, 11.61], [11.13, 1.285, 11.61], [1.272, 2.937, 11.61], [3.498, 4.59, 11.61], [5.724, 6.242, 11.61], [3.816, 1.836, 11.61], [6.042, 3.488, 11.61], [8.268, 5.14, 11.61], [8.586, 2.387, 11.61], [0.636, 1.469, 9.29], [-5.088, 9.18, 9.29], [3.18, 0.367, 9.29], [5.406, 2.019, 9.29], [-2.544, 8.078, 9.29], [-0.318, 9.73, 9.29], [7.95, 0.918, 9.29], [-2.226, 5.324, 9.29], [0.0, 6.976, 9.29], [2.226, 8.629, 9.29], [4.452, 10.281, 9.29], [10.176, 2.57, 9.29], [0.318, 4.223, 9.29], [2.544, 5.875, 9.29], [4.77, 7.527, 9.29], [2.862, 3.121, 9.29], [5.088, 4.773, 9.29], [7.314, 6.426, 9.29], [7.632, 3.672, 9.29], [-0.318, 2.754, 6.949], [0.0, 0.0, 6.949], [2.226, 1.652, 6.949], [4.452, 3.305, 6.949], [-3.498, 9.363, 6.949], [4.77, 0.551, 6.949], [6.996, 2.203, 6.949], [-3.18, 6.609, 6.949], [-0.954, 8.262, 6.949], [1.272, 9.914, 6.949], [9.54, 1.102, 6.949], [9.222, 3.855, 6.949], [-0.636, 5.508, 6.949], [1.59, 7.16, 6.949], [3.816, 8.812, 6.949], [1.908, 4.406, 6.949], [4.134, 6.058, 6.949], [6.36, 7.711, 6.949], [6.678, 4.957, 6.949]]}}, {"contact_thickness": "5 planes", "contact_strains": [-0.0171, -0.0171], "area_A2": 126.45, "weight": 0.5, "values": {"electron_barrier_eV": 0.217, "hole_barrier_eV": 1.321, "work_function_of_slab_underside_eV": 4.194, "vacuum_level_change_on_adding_sheet_eV": 1.352, "rigid_work_of_separation_J_per_m2": 0.319, "spacing_between_outer_planes_A": 3.368}, "largest_force_eV_per_A": 0.03, "structure_from_learned_potential": {"cell_A": [[12.083, 0.0, 0.0], [-6.042, 10.465, 0.0], [0.0, 0.0, 33.247]], "symbols": ["Se", "In", "Se", "In", "Se", "Se", "In", "Se", "In", "Se", "Se", "In", "Se", "In", "Se", "Se", "In", "Se", "In", "Se", "Se", "In", "Se", "In", "Se", "Se", "In", "Se", "In", "Se", "Se", "In", "Se", "In", "Se", "Se", "In", "Se", "In", "Se", "Se", "In", "Se", "In", "Se", "Al", "Al", "Al", "Al", "Al", "Al", "Al", "Al", "Al", "Al", "Al", "Al", "Al", "Al", "Al", "Al", "Al", "Al", "Al", "Al", "Al", "Al", "Al", "Al", "Al", "Al", "Al", "Al", "Al", "Al", "Al", "Al", "Al", "Al", "Al", "Al", "Al", "Al", "Al", "Al", "Al", "Al", "Al", "Al", "Al", "Al", "Al", "Al", "Al", "Al", "Al", "Al", "Al", "Al", "Al", "Al", "Al", "Al", "Al", "Al", "Al", "Al", "Al", "Al", "Al", "Al", "Al", "Al", "Al", "Al", "Al", "Al", "Al", "Al", "Al", "Al", "Al", "Al", "Al", "Al", "Al", "Al", "Al", "Al", "Al", "Al", "Al", "Al", "Al", "Al", "Al", "Al", "Al", "Al", "Al"], "positions_A": [[0.951, 9.816, 19.408], [0.889, 12.173, 20.676], [0.916, 12.132, 23.189], [2.937, 10.95, 24.929], [0.905, 9.798, 26.2], [-1.175, 13.311, 19.396], [-1.121, 15.615, 20.747], [-1.098, 15.61, 23.251], [0.91, 14.436, 24.938], [-1.104, 13.26, 26.219], [-3.109, 16.776, 19.429], [-3.084, 19.095, 20.727], [-3.106, 19.096, 23.233], [-1.098, 17.929, 24.962], [-3.12, 16.773, 26.247], [4.957, 9.807, 19.431], [4.908, 12.12, 20.745], [4.94, 12.124, 23.25], [6.96, 10.951, 24.942], [4.945, 9.794, 26.247], [2.935, 13.32, 19.41], [2.93, 15.614, 20.741], [2.936, 15.611, 23.246], [4.939, 14.439, 24.962], [2.918, 13.27, 26.239], [0.904, 16.74, 19.439], [0.882, 19.055, 20.74], [0.911, 19.094, 23.245], [2.924, 17.922, 24.933], [0.918, 16.759, 26.247], [8.937, 9.733, 19.401], [8.913, 12.088, 20.693], [8.963, 12.118, 23.204], [10.982, 10.954, 24.879], [8.988, 9.788, 26.213], [6.904, 13.272, 19.427], [6.98, 15.584, 20.742], [6.962, 15.602, 23.247], [8.968, 14.448, 24.947], [6.961, 13.273, 26.244], [4.975, 16.708, 19.41], [4.956, 19.058, 20.667], [4.947, 19.091, 23.18], [6.956, 17.929, 24.923], [4.946, 16.776, 26.235], [-3.495, 9.366, 16.601], [-3.185, 6.621, 16.329], [-0.963, 8.274, 16.303], [1.267, 9.91, 16.64], [-0.64, 5.508, 16.494], [1.566, 7.17, 16.343], [3.802, 8.802, 16.354], [-0.323, 2.756, 16.408], [1.918, 4.408, 16.332], [4.144, 6.056, 16.4], [6.356, 7.722, 16.356], [0.02, 0.009, 16.39], [2.246, 1.65, 16.319], [4.455, 3.3, 16.576], [6.679, 4.933, 16.378], [4.779, 0.546, 16.311], [6.994, 2.183, 16.307], [9.222, 3.854, 16.438], [9.534, 1.08, 16.335], [1.59, 0.184, 14.032], [-4.134, 7.894, 14.032], [-1.908, 9.547, 14.032], [6.36, 0.734, 14.032], [-1.59, 6.793, 14.032], [0.636, 8.445, 14.032], [2.862, 10.097, 14.032], [-1.272, 4.039, 14.032], [0.954, 5.691, 14.032], [3.18, 7.344, 14.032], [5.406, 8.996, 14.032], [11.13, 1.285, 14.032], [1.272, 2.937, 14.032], [3.498, 4.59, 14.032], [5.724, 6.242, 14.032], [3.816, 1.836, 14.032], [6.042, 3.488, 14.032], [8.268, 5.14, 14.032], [8.586, 2.387, 14.032], [0.636, 1.469, 11.698], [-5.088, 9.18, 11.698], [3.18, 0.367, 11.698], [5.406, 2.019, 11.698], [-2.544, 8.078, 11.698], [-0.318, 9.73, 11.698], [7.95, 0.918, 11.698], [-2.226, 5.324, 11.698], [0.0, 6.976, 11.698], [2.226, 8.629, 11.698], [4.452, 10.281, 11.698], [10.176, 2.57, 11.698], [0.318, 4.223, 11.698], [2.544, 5.875, 11.698], [4.77, 7.527, 11.698], [2.862, 3.121, 11.698], [5.088, 4.773, 11.698], [7.314, 6.426, 11.698], [7.632, 3.672, 11.698], [-0.318, 2.754, 9.354], [0.0, 0.0, 9.354], [2.226, 1.652, 9.354], [4.452, 3.305, 9.354], [-3.498, 9.363, 9.354], [4.77, 0.551, 9.354], [6.996, 2.203, 9.354], [-3.18, 6.609, 9.354], [-0.954, 8.262, 9.354], [1.272, 9.914, 9.354], [9.54, 1.102, 9.354], [9.222, 3.855, 9.354], [-0.636, 5.508, 9.354], [1.59, 7.16, 9.354], [3.816, 8.812, 9.354], [1.908, 4.406, 9.354], [4.134, 6.058, 9.354], [6.36, 7.711, 9.354], [6.678, 4.957, 9.354], [-1.272, 4.039, 7.0], [11.13, 1.285, 7.0], [1.272, 2.937, 7.0], [3.498, 4.59, 7.0], [1.59, 0.184, 7.0], [3.816, 1.836, 7.0], [6.042, 3.488, 7.0], [-4.134, 7.894, 7.0], [-1.908, 9.547, 7.0], [6.36, 0.734, 7.0], [8.586, 2.387, 7.0], [8.268, 5.14, 7.0], [-1.59, 6.793, 7.0], [0.636, 8.445, 7.0], [2.862, 10.097, 7.0], [0.954, 5.691, 7.0], [3.18, 7.344, 7.0], [5.406, 8.996, 7.0], [5.724, 6.242, 7.0]]}, "structure_after_dft": {"cell_A": [[12.083, 0.0, 0.0], [-6.042, 10.465, 0.0], [0.0, 0.0, 33.247]], "symbols": ["Se", "In", "Se", "In", "Se", "Se", "In", "Se", "In", "Se", "Se", "In", "Se", "In", "Se", "Se", "In", "Se", "In", "Se", "Se", "In", "Se", "In", "Se", "Se", "In", "Se", "In", "Se", "Se", "In", "Se", "In", "Se", "Se", "In", "Se", "In", "Se", "Se", "In", "Se", "In", "Se", "Al", "Al", "Al", "Al", "Al", "Al", "Al", "Al", "Al", "Al", "Al", "Al", "Al", "Al", "Al", "Al", "Al", "Al", "Al", "Al", "Al", "Al", "Al", "Al", "Al", "Al", "Al", "Al", "Al", "Al", "Al", "Al", "Al", "Al", "Al", "Al", "Al", "Al", "Al", "Al", "Al", "Al", "Al", "Al", "Al", "Al", "Al", "Al", "Al", "Al", "Al", "Al", "Al", "Al", "Al", "Al", "Al", "Al", "Al", "Al", "Al", "Al", "Al", "Al", "Al", "Al", "Al", "Al", "Al", "Al", "Al", "Al", "Al", "Al", "Al", "Al", "Al", "Al", "Al", "Al", "Al", "Al", "Al", "Al", "Al", "Al", "Al", "Al", "Al", "Al", "Al", "Al", "Al", "Al", "Al"], "positions_A": [[0.921, 9.795, 19.647], [0.906, 12.122, 20.911], [0.91, 12.116, 23.423], [2.925, 10.95, 25.113], [0.906, 9.791, 26.42], [-1.116, 13.286, 19.659], [-1.106, 15.603, 20.933], [-1.105, 15.603, 23.443], [0.908, 14.439, 25.119], [-1.105, 13.271, 26.426], [-3.115, 16.768, 19.671], [-3.116, 19.095, 20.924], [-3.116, 19.091, 23.434], [-1.103, 17.927, 25.128], [-3.122, 16.768, 26.433], [4.944, 9.792, 19.671], [4.935, 12.116, 20.93], [4.939, 12.115, 23.44], [6.953, 10.95, 25.121], [4.937, 9.79, 26.433], [2.928, 13.284, 19.665], [2.927, 15.605, 20.93], [2.924, 15.602, 23.439], [4.937, 14.439, 25.124], [2.921, 13.274, 26.43], [0.908, 16.76, 19.673], [0.907, 19.085, 20.931], [0.909, 19.089, 23.441], [2.922, 17.926, 25.116], [0.912, 16.763, 26.435], [8.959, 9.778, 19.66], [8.961, 12.11, 20.918], [8.963, 12.114, 23.429], [10.979, 10.952, 25.099], [8.972, 9.788, 26.424], [6.946, 13.276, 19.668], [6.959, 15.599, 20.929], [6.952, 15.601, 23.439], [8.966, 14.442, 25.121], [6.953, 13.276, 26.432], [4.946, 16.752, 19.662], [4.947, 19.088, 20.906], [4.938, 19.089, 23.419], [6.952, 17.93, 25.11], [4.939, 16.769, 26.428], [-3.5, 9.361, 16.335], [-3.181, 6.614, 16.286], [-0.957, 8.266, 16.278], [1.275, 9.915, 16.333], [-0.633, 5.504, 16.316], [1.582, 7.163, 16.289], [3.81, 8.807, 16.288], [-0.328, 2.755, 16.292], [1.908, 4.41, 16.287], [4.143, 6.059, 16.294], [6.358, 7.719, 16.288], [0.008, 0.007, 16.294], [2.23, 1.652, 16.283], [4.446, 3.31, 16.315], [6.678, 4.95, 16.292], [4.77, 0.551, 16.285], [6.996, 2.2, 16.281], [9.222, 3.866, 16.298], [9.54, 1.097, 16.289], [1.59, 0.184, 13.926], [-4.134, 7.894, 13.926], [-1.908, 9.547, 13.926], [6.36, 0.734, 13.926], [-1.59, 6.793, 13.926], [0.636, 8.445, 13.926], [2.862, 10.097, 13.926], [-1.272, 4.039, 13.926], [0.954, 5.691, 13.926], [3.18, 7.344, 13.926], [5.406, 8.996, 13.926], [11.13, 1.285, 13.926], [1.272, 2.937, 13.926], [3.498, 4.59, 13.926], [5.724, 6.242, 13.926], [3.816, 1.836, 13.926], [6.042, 3.488, 13.926], [8.268, 5.14, 13.926], [8.586, 2.387, 13.926], [0.636, 1.469, 11.598], [-5.088, 9.18, 11.598], [3.18, 0.367, 11.598], [5.406, 2.019, 11.598], [-2.544, 8.078, 11.598], [-0.318, 9.73, 11.598], [7.95, 0.918, 11.598], [-2.226, 5.324, 11.598], [0.0, 6.976, 11.598], [2.226, 8.629, 11.598], [4.452, 10.281, 11.598], [10.176, 2.57, 11.598], [0.318, 4.223, 11.598], [2.544, 5.875, 11.598], [4.77, 7.527, 11.598], [2.862, 3.121, 11.598], [5.088, 4.773, 11.598], [7.314, 6.426, 11.598], [7.632, 3.672, 11.598], [-0.318, 2.754, 9.266], [0.0, 0.0, 9.266], [2.226, 1.652, 9.266], [4.452, 3.305, 9.266], [-3.498, 9.363, 9.266], [4.77, 0.551, 9.266], [6.996, 2.203, 9.266], [-3.18, 6.609, 9.266], [-0.954, 8.262, 9.266], [1.272, 9.914, 9.266], [9.54, 1.102, 9.266], [9.222, 3.855, 9.266], [-0.636, 5.508, 9.266], [1.59, 7.16, 9.266], [3.816, 8.812, 9.266], [1.908, 4.406, 9.266], [4.134, 6.058, 9.266], [6.36, 7.711, 9.266], [6.678, 4.957, 9.266], [-1.272, 4.039, 6.898], [11.13, 1.285, 6.898], [1.272, 2.937, 6.898], [3.498, 4.59, 6.898], [1.59, 0.184, 6.898], [3.816, 1.836, 6.898], [6.042, 3.488, 6.898], [-4.134, 7.894, 6.898], [-1.908, 9.547, 6.898], [6.36, 0.734, 6.898], [8.586, 2.387, 6.898], [8.268, 5.14, 6.898], [-1.59, 6.793, 6.898], [0.636, 8.445, 6.898], [2.862, 10.097, 6.898], [0.954, 5.691, 6.898], [3.18, 7.344, 6.898], [5.406, 8.996, 6.898], [5.724, 6.242, 6.898]]}}], "notes_on_the_results": {"notes": ["the sheet is polar, so its ionisation energy and affinity are those of the side that faces the contact; on the free sheet's far side the vacuum level differs from that side's by +1.36 eV, in r²SCAN", "in the slab's own method the sheet's conduction edge lies at +0.04 eV from the Fermi level, so with 0.1 eV of smearing electrons enter that band and hold the Fermi level there; the electron barrier uses HSE06's edge with its spin–orbit shift, which lies at +0.17 eV from that one"]}, "run_times": ["starting structure from the learned potential PET-MAD, 2 runs (121 to 140 atoms): 56 to 62 s each on 16 vCPUs (AMD EPYC).", "r²SCAN+rVV10 relaxation in our DFT code, 2 runs (121 to 140 atoms): 297 to 598 s each on 60 vCPUs (AMD EPYC).", "r²SCAN+rVV10 single point in our DFT code, 2 runs (121 to 140 atoms): 135 to 163 s each on 60 vCPUs (AMD EPYC).", "r²SCAN+rVV10 single points on the whole and its two parts in our DFT code, 2 runs (121 to 140 atoms): 138 to 165 s each on 60 vCPUs (AMD EPYC)."]}